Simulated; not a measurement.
{"material": "amorphous In₇₃Zn₂₇ oxide", "family": "amorphous oxide semiconductors", "design": {"base": "In", "second": "Zn", "second_percent": 27, "third": null, "third_percent": 0, "fourth": null, "fourth_percent": 0}, "nominal_atomic_percent": {"In": 30.87, "O": 57.72, "Zn": 11.42}, "method": "One cell of this glass, which learned potentials quenched from the melt and DFT then relaxed. One cell's values scatter about the glass's. Springs kept the hot anions from pairing. So fast a quench leaves more disorder than a real glass has, and the composition may really crystallise or unmix. VASP then calculated the cells in r²SCAN+rVV10 at one k-point, without spin. A cell counts as relaxed if no force is over 0.15 eV/Å. A learned potential proposes how the ions follow a strain or a field, and directions in which it slides are pinned. That can leave one cell's modulus a fifth too high. The moduli are Voigt's averages, an upper bound. Neighbours are counted within 1.32 times the cation's usual distance to its three nearest anions, and their means are over the cations. The mean bond length averages each kind of bond's median. The formation energy is from the elements' crystals and molecules, whose runs had their own cutoff and k-meshes, with no correction. The electrons' responses are plain r²SCAN's. ε∞ is from our DFT code, by perturbation theory on a 3×3×3 mesh, with the cells as VASP had relaxed them. The ions' part of κ is VASP's, with Born charges from a finite field at one k-point. The spectrum is VASP's, of independent electrons on a 3×3×3 mesh, with the empty bands raised by HSE06's shift. Tauc's line is fitted where α is 30,000 to 200,000 per cm, and no gap is given where it ends well below the cells' lowest transitions. The index is at 633 nm, from our DFT code's ε∞, with that spectrum's dispersion.", "check_against_measurements": {"summary": "Against measurements on dense films and bulk glasses of oxides and oxynitrides, this method's mean error, and its root-mean-square error in a change, were: density 1% low and 5% (45 cases); Young's modulus 18% low and 21% (29 cases); index 1% high and 3% (34 cases); dielectric constant κ 3% low and 37% (76 cases); Tauc gap 13% low and 23% (31 cases, and 1 with no value). Over amorphous materials of all sorts, they were 1% high and 2% for 50 bond lengths, and 1% high and 13% for 53 coordination numbers. No formation energy or thermal conductivity was compared. Those cases had ε∞ from VASP's finite field at one k-point, so the index and κ with our DFT code's ε∞ haven't been compared with measurements.", "properties": {"density": {"bar": "met", "least_change_taken_as_resolved": "12%"}, "Young's modulus": {"bar": "missed, with an error in a change of 21% (23% among films), against a bar of 11% and 64% for predicting no change", "least_change_taken_as_resolved": "26%"}, "refractive index": {"bar": "missed, with an error in a change of 4.1% among films, against a bar of 3.5% and 19% for predicting no change", "least_change_taken_as_resolved": "7%"}, "dielectric constant κ": {"bar": "missed, with an error in a change of 37% (45% among films), against a bar of 15% and 90% for predicting no change", "least_change_taken_as_resolved": "57%"}, "mean bond length": {"bar": "missed, with an error in a change of 2.7% among films, against a bar of 2% and 22% for predicting no change", "least_change_taken_as_resolved": "4%"}, "mean coordination number": {"bar": "missed, with an error in a change of 13% (15% among films), against a bar of 10% and 69% for predicting no change", "least_change_taken_as_resolved": "17%"}}}, "atoms_in_the_cell": {"In": 30, "O": 56, "Zn": 11}, "density_g_per_cm3": 6.452, "youngs_modulus_gpa": 103.244, "mean_coordination": 5.268, "mean_bond_length_angstrom": 2.122, "formation_energy_ev_per_atom": -1.706, "static_dielectric_constant": 13.902, "refractive_index": 2.2, "bulk_modulus_gpa": 105.748, "shear_modulus_gpa": 38.602, "electronic_dielectric_constant": 4.473, "hse06_gap_between_levels_at_gamma_ev": 1.752, "failures": [], "structure_from_the_learned_potential": {"cubic_cell_side_angstrom": 10.941, "positions_angstrom": {"In": [[3.276, 6.325, 1.495], [4.95, 10.812, 5.933], [6.817, 6.064, 2.589], [6.977, 8.21, 5.423], [2.178, 5.101, 4.794], [1.138, 10.53, 3.723], [10.3, 8.901, 8.8], [3.634, 8.057, 4.379], [9.794, 7.998, 1.618], [8.253, 6.698, 8.068], [7.845, 4.584, 5.309], [5.787, 8.964, 2.044], [0.84, 6.594, 10.311], [1.447, 9.785, 0.639], [10.892, 2.49, 4.505], [0.06, 4.922, 7.464], [3.72, 1.066, 9.066], [9.135, 4.347, 10.612], [4.815, 2.792, 3.425], [6.927, 1.228, 0.462], [3.274, 4.74, 9.601], [1.51, 10.34, 6.806], [9.237, 10.439, 6.183], [0.094, 1.61, 9.101], [10.289, 4.923, 2.447], [9.896, 0.788, 1.422], [10.254, 7.354, 5.19], [3.87, 8.748, 9.702], [6.638, 3.406, 8.822], [1.494, 2.915, 1.283]], "O": [[5.472, 1.903, 9.879], [7.393, 5.399, 9.51], [5.004, 7.086, 2.512], [0.996, 3.602, 6.088], [3.203, 10.569, 10.609], [2.474, 7.835, 0.202], [8.436, 10.743, 0.143], [1.832, 1.119, 8.055], [3.655, 3.557, 5.029], [6.93, 3.385, 6.737], [4.188, 1.558, 6.98], [0.139, 9.434, 5.288], [10.729, 9.801, 2.177], [10.848, 8.592, 10.756], [2.68, 9.884, 2.465], [5.498, 9.101, 4.246], [5.715, 1.267, 4.533], [1.106, 4.045, 3.256], [10.364, 6.857, 3.236], [3.586, 6.623, 5.986], [2.856, 2.757, 10.261], [1.326, 0.966, 5.32], [10.274, 6.77, 8.693], [2.467, 6.681, 3.382], [8.929, 8.357, 6.413], [5.976, 2.765, 1.639], [8.029, 2.637, 10.161], [6.359, 4.277, 3.811], [5.598, 10.865, 1.495], [10.423, 3.573, 8.968], [8.152, 4.891, 1.585], [4.773, 10.029, 8.229], [8.138, 8.661, 9.024], [7.714, 6.603, 4.408], [6.399, 7.33, 7.221], [9.257, 3.773, 3.978], [10.175, 6.075, 0.583], [7.006, 10.198, 6.359], [9.212, 1.176, 5.091], [3.141, 9.75, 5.546], [0.52, 0.764, 10.934], [4.694, 5.11, 0.336], [10.317, 10.807, 7.943], [5.732, 8.326, 10.8], [8.157, 1.4, 2.38], [9.185, 5.546, 6.55], [7.712, 8.039, 1.713], [4.764, 4.313, 8.105], [0.9, 6.358, 6.001], [1.93, 5.044, 0.497], [10.365, 3.226, 1.038], [3.348, 2.189, 1.991], [1.738, 5.671, 8.584], [0.506, 1.394, 2.756], [1.569, 8.775, 8.213], [4.205, 6.788, 9.073]], "Zn": [[2.184, 7.175, 7.297], [4.877, 6.145, 7.343], [3.749, 0.335, 1.55], [5.039, 3.238, 6.389], [5.821, 6.398, 10.279], [2.423, 2.252, 6.328], [7.717, 3.275, 2.513], [6.546, 9.324, 8.14], [7.545, 1.173, 4.211], [4.531, 3.044, 0.432], [7.583, 9.072, 10.832]]}}, "structure_relaxed_by_dft": {"cubic_cell_side_angstrom": 10.92, "positions_angstrom": {"In": [[3.269, 6.287, 1.495], [4.928, 10.79, 5.907], [6.813, 6.062, 2.591], [6.963, 8.21, 5.413], [2.171, 5.094, 4.789], [1.156, 10.508, 3.73], [10.269, 8.893, 8.789], [3.604, 8.053, 4.35], [9.768, 7.992, 1.607], [8.232, 6.69, 8.053], [7.829, 4.569, 5.305], [5.753, 8.946, 2.047], [0.84, 6.584, 10.284], [1.455, 9.757, 0.648], [10.88, 2.489, 4.489], [0.062, 4.922, 7.444], [3.719, 1.053, 9.045], [9.109, 4.343, 10.591], [4.805, 2.801, 3.408], [6.93, 1.227, 0.46], [3.264, 4.722, 9.57], [1.492, 10.323, 6.806], [9.21, 10.437, 6.182], [0.105, 1.624, 9.101], [10.276, 4.918, 2.437], [9.889, 0.782, 1.423], [10.22, 7.344, 5.18], [3.845, 8.724, 9.674], [6.629, 3.382, 8.797], [1.491, 2.902, 1.268]], "O": [[5.471, 1.886, 9.853], [7.377, 5.38, 9.486], [4.986, 7.065, 2.516], [1.001, 3.602, 6.079], [3.199, 10.545, 10.591], [2.473, 7.808, 0.211], [8.44, 10.714, 0.139], [1.829, 1.113, 8.048], [3.653, 3.561, 5.01], [6.93, 3.342, 6.721], [4.182, 1.552, 6.964], [0.128, 9.42, 5.285], [10.726, 9.775, 2.187], [10.829, 8.584, 10.734], [2.709, 9.847, 2.479], [5.473, 9.094, 4.245], [5.685, 1.267, 4.513], [1.111, 4.04, 3.242], [10.332, 6.853, 3.228], [3.583, 6.609, 5.952], [2.835, 2.741, 10.225], [1.316, 0.974, 5.318], [10.255, 6.763, 8.673], [2.446, 6.664, 3.368], [8.912, 8.348, 6.425], [5.973, 2.754, 1.638], [8.026, 2.62, 10.132], [6.348, 4.276, 3.808], [5.6, 10.839, 1.47], [10.407, 3.582, 8.954], [8.134, 4.884, 1.579], [4.742, 10.007, 8.199], [8.112, 8.642, 9.016], [7.703, 6.6, 4.412], [6.382, 7.315, 7.201], [9.25, 3.78, 3.976], [10.154, 6.068, 0.576], [6.987, 10.196, 6.348], [9.194, 1.192, 5.089], [3.11, 9.734, 5.529], [0.538, 0.757, 10.92], [4.687, 5.091, 0.333], [10.299, 10.797, 7.937], [5.703, 8.304, 10.784], [8.151, 1.382, 2.384], [9.161, 5.529, 6.546], [7.684, 8.033, 1.731], [4.764, 4.295, 8.083], [0.894, 6.358, 5.986], [1.916, 5.022, 0.489], [10.335, 3.201, 1.03], [3.34, 2.186, 1.989], [1.737, 5.658, 8.553], [0.524, 1.386, 2.748], [1.586, 8.759, 8.223], [4.187, 6.767, 9.047]], "Zn": [[2.192, 7.169, 7.275], [4.866, 6.128, 7.316], [3.753, 0.343, 1.543], [5.035, 3.225, 6.361], [5.812, 6.381, 10.249], [2.423, 2.253, 6.324], [7.718, 3.264, 2.513], [6.519, 9.307, 8.131], [7.523, 1.168, 4.21], [4.526, 3.029, 0.421], [7.548, 9.059, 10.817]]}}, "run_times": ["melt and quench on the learned potential PET-MAD-S 1.6, 6 runs (97 to 99 atoms): 2,099 to 8,971 s each on 16 vCPUs (AMD EPYC, Intel Xeon).", "r²SCAN response to a field in our DFT code, 4 runs (97 atoms): 26 to 34 s each on one H100."]}